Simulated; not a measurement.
{"formula": "SrHfO3", "space_group": "Pnma", "property": "electronic permittivity and Born charges", "method": {"name": "HSE06 perturbation theory, with the ions held, on the structure from r²SCAN", "program": "dft", "known_error": "In our tests of HSE06 on 19 crystals without moments, the electronic permittivity was typically 2% from the measured one, and at worst 35% too low."}, "notes": ["The indices and the reflectance, at normal incidence, hold well below the gap and above the vibrations, and the polarisability is by Clausius and Mossotti's relation. A single permittivity is a mean over directions, and the single index and the reflectance follow from the mean electronic permittivity. The principal indices are listed lowest first, and the birefringence is their spread.", "Tensors have x along a and y in the plane of a and b, and a Born tensor is that of the atom at its site's listed position, with a row for each direction of the field. An element's sites are numbered in the structure's order.", "The structure's stability wasn't tested in HSE06.", "The values leave out spin–orbit coupling.", "The remaining notes are on the crystal's structure and ground state.", "The gap in r²SCAN is typically 20 to 30% too narrow, by our tests.", "With spin–orbit coupling a gap in r²SCAN is usually too narrow, so it needn't be nearer the real one than the gap without."], "values": {"electronic_permittivity": 3.88, "refractive_index": 1.97, "principal_refractive_indices": [1.966, 1.967, 1.974], "birefringence": 0.008, "reflectance_below_the_gap": 0.106, "electronic_polarisability_Å3_per_formula_unit": 7.98, "electronic_permittivity_tensor": [[3.87, 0, 0], [0, 3.86, 0], [0, 0, 3.9]], "born_charges_e": [{"site": "Sr", "mean": 2.5, "tensor": [[2.47, 0, 0.11], [0, 2.46, 0], [0.11, 0, 2.55]]}, {"site": "Hf", "mean": 5.52, "tensor": [[5.49, -0.06, -0.14], [-0.1, 5.53, -0.24], [0.22, 0.35, 5.54]]}, {"site": "O1", "mean": -2.67, "tensor": [[-1.78, 0, -0.06], [0, -4.28, 0], [-0.02, 0, -1.96]]}, {"site": "O2", "mean": -2.67, "tensor": [[-3.09, 0.05, 1.22], [0.06, -1.86, 0], [1.19, 0, -3.07]]}]}, "structure": {"cell": {"a": 5.798, "b": 8.164, "c": 5.769}, "sites": [["Sr", "4c", 0.0264, 0.25, 0.4943], ["Hf", "4a", 0, 0, 0], ["O", "4c", 0.4848, 0.25, 0.5696], ["O", "8d", 0.2178, 0.5365, 0.7176]], "relaxed_in": "r²SCAN", "starting_structure": "a calculated one from the Materials Project"}, "ground_state": {"method": "r²SCAN", "program": "dft", "energy_above_hull_meV_per_atom": 0, "magnetic_order": "none"}, "notes_on_the_results": {"notes": ["The field's k-mesh was a little too coarse. So the response is corrected by two thirds of the change that r²SCAN shows from that mesh to a converged one, since HSE06's electronic permittivity changed by about that share in our tests. Uncorrected, its mean is 3.83."]}, "run_times": {"this_property": ["HSE06 single point (20 atoms, 8 k-points): 76 s on 16 vCPUs (Intel Xeon).", "HSE06 DFPT permittivity and Born charges with their ground state (20 atoms, 8 k-points): 5.9 min on 16 vCPUs (Intel Xeon).", "r²SCAN DFPT permittivity and Born charges with their ground state (20 atoms, 8 k-points): 60 s on 4 vCPUs (AMD EPYC).", "r²SCAN DFPT permittivity and Born charges with their ground state (20 atoms, 36 k-points, 144-point k-mesh for the field's response in a reduced basis): 2.8 min on 16 vCPUs (Intel Xeon).", "Together these used 2.7 vCPU-hours."]}}